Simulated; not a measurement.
{"formula": "La5Ge2Bi", "space_group": "I4/mcm", "property": "a calculation that gave no result", "of": {"calculation": "magnetocrystalline anisotropy", "settings": {"functional": "r2SCAN", "self-consistent": false}}, "method": {"name": "magnetocrystalline anisotropy, for the crystal as relaxed in r²SCAN", "program": "dft"}, "notes": ["The remaining notes are on the crystal's structure and ground state.", "r²SCAN can give a metal moments that are too large, or that the real one lacks, and can choose the wrong order."], "structure": {"cell": {"a": 8.388, "c": 14.485}, "sites": [["La", "4c", 0, 0, 0], ["La", "16l", 0.1545, 0.6545, 0.1393], ["Ge", "8h", 0.3491, 0.8491, 0], ["Bi", "4a", 0, 0, 0.25]], "relaxed_in": "r²SCAN", "starting_structure": "a calculated one from the Alexandria database"}, "ground_state": {"method": "r²SCAN", "program": "dft", "energy_above_hull_meV_per_atom": 17, "magnetic_order": "ferromagnetic"}, "notes_on_the_results": {"notes": ["The anisotropy is not settled, since the spins' response to spin–orbit coupling could not be solved."]}, "run_times": {"this_calculation": ["r²SCAN single point with force-theorem magnetic anisotropy, stopped by an error (16 atoms, 75 k-points, spin-polarised): 96 s on 16 vCPUs (Intel Xeon)."]}}